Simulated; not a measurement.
{"formula": "CaCrGe3", "space_group": "P6_3/mmc", "property": "electric field gradients and quadrupole couplings", "method": {"name": "r²SCAN", "program": "dft", "known_error": "In our tests on 74 crystals, none a known magnet or with a U, 83 quadrupole couplings lay typically 10% from the measured ones, but small ones can be far off, and in four salts with nearly degenerate d orbitals Fe's Mössbauer splittings were mostly 1.6 to 3 times too large."}, "notes": ["The gradients are for atoms at rest. Vzz is the tensor's principal value of largest size. A coupling is the size of eQVzz/h, for the isotope's tabulated quadrupole moment Q (Stone, IAEA, INDC(NDS)-0833, 2021).", "The gradients are those of the magnetic state, whose order, uneven filling of the orbitals or slight distortion can give a site a gradient or an asymmetry that the structure's symmetry forbids. Where it makes a site's atoms differ, the largest is given. An NQR line leaves out the hyperfine field of that order, which would split it.", "The remaining notes are on the crystal's structure and ground state.", "r²SCAN puts the magnetic metals Cr, Fe and Co too low in energy beside many of their compounds, so one that has been made can seem unstable, most of all where that element is among its competing phases.", "r²SCAN can give a metal moments that are too large, or that the real one lacks, and can choose the wrong order."], "caution": "Some of these results are doubtful; see the notes after them.", "structure": {"cell": {"a": 6.145, "c": 5.761}, "sites": [["Ca", "2c", "1/3", "2/3", 0.25], ["Cr", "2a", 0, 0, 0], ["Ge", "6h", 0.8034, 0.6068, 0.25]], "relaxed_in": "r²SCAN", "starting_structure": "a calculated one from the Alexandria database"}, "values": {"sites": {"Ca": {"Vzz_1e21_V_per_m2": 0.49, "asymmetry": 0.0, "Vzz_axis": "along c", "isotope": "43Ca", "quadrupole_coupling_size_MHz": 0.487, "highest_NQR_line_MHz": 0.104}, "Cr": {"Vzz_1e21_V_per_m2": -0.28, "asymmetry": 0.0, "isotope": "53Cr", "quadrupole_coupling_size_MHz": 1.02, "highest_NQR_line_MHz": 0.512}, "Ge": {"Vzz_1e21_V_per_m2": 1.74, "asymmetry": 0.63, "isotope": "73Ge", "quadrupole_coupling_size_MHz": 8.23, "highest_NQR_line_MHz": 1.33}}}, "ground_state": {"method": "r²SCAN", "program": "dft", "energy_above_hull_meV_per_atom": 10, "magnetic_order": "antiferromagnetic"}, "notes_on_the_results": {"notes": ["At Cr and Ge, a coarser mesh of k-points may change the gradient by up to a quarter, or by 0.04 × 10²¹ V/m² where it is small."]}, "run_times": {"this_property": ["r²SCAN single point with electric field gradients, 2 runs (10 atoms, spin-polarised): 42 s (11×11×11 k-mesh) and 77 s (14×14×14 k-mesh) on 16 vCPUs (AMD EPYC)."]}}